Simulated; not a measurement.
{"property": "core-level binding energies and their shifts (XPS)", "surface": "bare Ru(0001)", "species": "W(NtBu)2(NMe2)2 (bis(tert-butylimido)bis(dimethylamido)tungsten), adsorbed whole. Its W is bonded to 1 Ru of the surface; 2 of its N are each bonded to 1 Ru of the surface; 1 of its N is bonded to 2 Ru of the surface; 2 of its H are each bonded to 1 Ru of the surface; 1 of its C is bonded to 1 Ru of the surface.", "structure_from": "r²SCAN+rVV10 in our DFT code relaxed it, after a search with a learned potential. It's the lowest structure found in which the adsorbate stays whole, but the search also met a lower product of a reaction. In that functional it lies at -4.06 eV from the clean slab and the free adsorbate.", "series": ["Core levels after adsorption of compounds of W on bare Ru(0001), changing the ligands", "Core levels after adsorption of W(NtBu)2(NMe2)2 on the close-packed faces of bare metals, changing the metal", "Core levels after adsorption of W(NtBu)2(NMe2)2 on the metals, nitrides and oxides that meet in selective deposition, changing the surface", "Core levels after adsorption of W(NtBu)2(NMe2)2 on Ru(0001), changing how the surface is ended"], "slab": "The slab was cut from the bulk crystal, with 4 atomic layers. The lowest 2 are held at the bulk's places. Its pattern was then repeated in a wider cell. Here its cell has 100 Ru, W, 12 C, 4 N and 30 H in all, on 1.57 nm², which makes 0.63 of the added species per nm².", "definition": "A binding energy is the energy that takes one electron out of that atom's core shell, with the other electrons relaxed and the nuclei held, as in the main line of an X-ray photoelectron spectrum (XPS). It counts from the Fermi level. For a shift from a gas, the clean face's work function is added. A shift is this line less the other, so that a positive one is a higher binding energy. Its initial-state part is the change in the depth of the shell's Kohn–Sham level without a hole, and its final-state part is the rest, which is negative where the hole is better screened. Satellites, multiplets and vibrations are left out.", "method": "Plane-wave PAW DFT in VASP 6.6.1, in r²SCAN, RPBE and PBEsol, all on that one structure, with a cutoff of 450 eV, real-space projectors, Gaussian smearing of 0.15 eV, a shifted 3×3 mesh, and the Coulomb kernel cut off across the vacuum. The PAW files are Ru, W_sv_GW, C, N_GW and H. Each energy is the difference of two self-consistent total energies, with and without the hole (ΔSCF). The hole is spherical and has no spin, and the rest of the core is frozen. The runs have no spin. The electron goes to the Fermi level. Our own classical correction, for a charge and its mirror image with the calculated dipole, takes out the repulsion of the hole's periodic images. Charges are Bader's, from critic2, and count the hole's own. They're only a rough guide to a shift, since a hole makes its atom's basin swell, and the border between two atoms of one element moves easily. So a species' gain of Bader electrons overstates what the hole draws from the slab, most of all where its atom is bonded to the surface. A bond here is a distance within about 0.4 Å of the sum of two covalent radii.", "scale": "The calculation gives only differences, so each functional is made to match one measured line of each element, which no shift depends on: W 4f7/2 at 31.4 eV from the Fermi level in tungsten (as given by the X-Ray Data Booklet); N 1s at 405.52 eV in NH3 gas (as given by Jana and Herbert, 2023); C 1s at 290.84 eV in CH4 gas (as given by Wang and Chong, 2025); Ru 3d5/2 at 280 eV from the Fermi level in ruthenium (as given by the X-Ray Data Booklet).", "known_errors": "Our lab check was on faces of metals, clean and with atoms or small molecules. r²SCAN missed 19 measured shifts of the substrate's own top atoms by 0.07 eV on average, or 20% of their mean size (RPBE by 0.06 eV and PBEsol by 0.06 eV), and by 0.1 at most, and had the right sign in 15 of the 15 of 0.2 eV or more. It missed 34 binding energies by 0.20 eV on average, or 0.05% (RPBE by 0.26 eV and PBEsol by 0.27 eV), and by 0.7 at most. In a change of those from one species or surface to another it missed by 0.29 eV, or 23% of the changes' mean size. That met our own marks. It had no case like this one, with such a species on this sort of substrate, so these values' errors may be larger. A transition metal's own line in a compound is less sure: r²SCAN missed 6 measured shifts of Ti, Cr, Fe and Co between gases by 0.45 eV on average, or 18% (HSE06 by 0.30 eV). The scale of W is set in a metallic crystal, and carries over to other materials less well. On such scales r²SCAN's binding energies of gases were off from measurements by -0.1 to +0.1 eV for Sn, -1.2 to -0.3 eV for Ti, -1.1 to -0.3 eV for Cr, +0.3 to +0.4 eV for Fe and +0.2 to +0.9 eV for Co (at most 0.3%), and no other element was tested. A distance between such a line and another element's has that error too, and shifts between like compounds should be surer. On the molecules by which we chose the PAW files, r²SCAN's shifts differed on average from those of all-electron PySCF, whose whole core relaxes, by 0.07 eV for W (1%; 4 molecules; 0.03 eV in the final-state part alone), 0.04 eV for N (1%; 8 molecules; 0.02 eV in the final-state part alone), 0.05 eV for C (1%; 10 molecules; 0.03 eV in the final-state part alone) and 0.34 eV for Ru (5%; 3 molecules; 0.07 eV in the final-state part alone). In tests on Al, Cu or Ru, a line moved by 0.02 eV on average and 0.07 at most with the holes twice as far apart, at the same coverage (6 holes, in PBEsol); by 0.01 eV on average and 0.02 at most with a finer k-mesh (6 holes, in PBEsol); by 0.04 eV on average and 0.14 at most with a cutoff of 600 eV and exact projectors (6 holes, in r²SCAN). At the top of a tall species the holes' distance moved one by 0.11 eV. No thicker slab of a metal was tested. No shift of a surface species from a free molecule was checked against measurements, and such a one also has the error of the face's vacuum level. The lines are for this coverage, and include the field of the species in the other cells. In three PBEsol tests outside metals, a quarter of the coverage moved a line by 0.14 to 0.37 eV, or 14 to 27% of the species' change to the vacuum level. A line also depends on its structure: bonds 0.02 Å shorter moved one molecule's Hf 4f by 0.22 eV.", "doubts_on_the_structure": ["It counts as whole, but has 1 W–N bond stretched by over 18%, and so has gone part of the way to a reaction."], "not_calculated": "The lines of 1 further sort of atom in or beside the species.", "substrate": {"about": "Its own lines are of a hole in a supercell of 96 atoms of the bulk crystal, at the slab's calculated lattice. The scales' crystals have lattices of their own, so even a pure metal's line can differ a little from the one that sets its scale.", "binding_energy_eV": {"Ru 3d5/2": {"r²SCAN": 279.99, "RPBE": 280.0, "PBEsol": 279.99}}, "clean_face's_work_function_eV": {"r²SCAN": 5.05, "RPBE": 4.87, "PBEsol": 5.17}, "work_function_with_the_species_in_r²SCAN_eV": 3.44}, "lines": [{"line": "W 4f7/2", "atom": "W1", "which_is": "W in W(NtBu)2(NMe2)2, bonded to 4 N, and to Ru of the surface", "atoms_like_it_with_itself": 1, "bond_lengths_ang": {"N": [1.9, 1.98, 2.08, 2.36], "surface Ru": [2.35]}, "height_over_the_clean_face's_outermost_heavy_atom_ang": 2.1, "binding_energy_eV": {"r²SCAN": 32.3, "RPBE": 32.2, "PBEsol": 32.16}, "shifts": [{"from": "free W(NtBu)2(NMe2)2's W bonded to 4 N", "eV": {"r²SCAN": -0.8, "RPBE": -0.79, "PBEsol": -0.53}, "initial-state_part_in_r²SCAN_eV": 1.88, "final-state_part_in_r²SCAN_eV": -2.68}], "in_r²SCAN": {"bader_charge_without_and_with_the_hole_e": [1.91, 1.5], "species'_gain_of_bader_electrons_with_the_hole": 1.11, "correction_for_the_hole's_images_already_included_eV": 0.0}}, {"line": "N 1s", "atom": "N2", "which_is": "N in W(NtBu)2(NMe2)2, bonded to C and W, and to 2 Ru of the surface", "atoms_like_it_with_itself": 1, "bond_lengths_ang": {"C": [1.5], "W": [2.08], "surface Ru": [2.15, 2.28]}, "height_over_the_clean_face's_outermost_heavy_atom_ang": 1.9, "binding_energy_eV": {"r²SCAN": 397.06, "RPBE": 397.18, "PBEsol": 397.4}, "shifts": [{"from": "free W(NtBu)2(NMe2)2's N bonded to C and W", "eV": {"r²SCAN": 0.05, "RPBE": 0.07, "PBEsol": 0.3}, "initial-state_part_in_r²SCAN_eV": 2.47, "final-state_part_in_r²SCAN_eV": -2.42}], "in_r²SCAN": {"bader_charge_without_and_with_the_hole_e": [-1.15, -1.14], "species'_gain_of_bader_electrons_with_the_hole": 0.85, "correction_for_the_hole's_images_already_included_eV": 0.0}}, {"line": "C 1s", "atom": "C3", "which_is": "C in W(NtBu)2(NMe2)2, bonded to 3 H and C, and to Ru of the surface", "atoms_like_it_with_itself": 1, "bond_lengths_ang": {"H": [1.09, 1.09, 1.13], "C": [1.52], "surface Ru": [2.59]}, "height_over_the_clean_face's_outermost_heavy_atom_ang": 2.6, "binding_energy_eV": {"r²SCAN": 284.35, "RPBE": 284.35, "PBEsol": 284.32}, "shifts": [{"from": "free W(NtBu)2(NMe2)2's C bonded to 3 H and C", "eV": {"r²SCAN": -0.46, "RPBE": -0.61, "PBEsol": -0.4}, "initial-state_part_in_r²SCAN_eV": 2.07, "final-state_part_in_r²SCAN_eV": -2.53}], "in_r²SCAN": {"bader_charge_without_and_with_the_hole_e": [-0.1, -1.12], "species'_gain_of_bader_electrons_with_the_hole": 0.56, "correction_for_the_hole's_images_already_included_eV": -0.01}}, {"line": "N 1s", "atom": "N4", "which_is": "N in W(NtBu)2(NMe2)2, bonded to C and W, and to Ru of the surface", "atoms_like_it_with_itself": 1, "bond_lengths_ang": {"C": [1.47], "W": [1.9], "surface Ru": [2.06]}, "height_over_the_clean_face's_outermost_heavy_atom_ang": 2.2, "binding_energy_eV": {"r²SCAN": 397.05, "RPBE": 397.14, "PBEsol": 397.34}, "shifts": [{"from": "free W(NtBu)2(NMe2)2's N bonded to C and W", "eV": {"r²SCAN": 0.04, "RPBE": 0.03, "PBEsol": 0.24}, "initial-state_part_in_r²SCAN_eV": 2.38, "final-state_part_in_r²SCAN_eV": -2.34}], "in_r²SCAN": {"bader_charge_without_and_with_the_hole_e": [-1.14, -1.14], "species'_gain_of_bader_electrons_with_the_hole": 0.86, "correction_for_the_hole's_images_already_included_eV": 0.0}}, {"line": "N 1s", "atom": "N5", "which_is": "N in W(NtBu)2(NMe2)2, bonded to 2 C and W, and to Ru of the surface", "atoms_like_it_with_itself": 1, "bond_lengths_ang": {"C": [1.45, 1.46], "W": [2.36], "surface Ru": [2.15]}, "height_over_the_clean_face's_outermost_heavy_atom_ang": 2.2, "binding_energy_eV": {"r²SCAN": 398.02, "RPBE": 398.09, "PBEsol": 398.25}, "shifts": [{"from": "free W(NtBu)2(NMe2)2's N bonded to 2 C and W", "eV": {"r²SCAN": -0.26, "RPBE": -0.32, "PBEsol": -0.08}, "initial-state_part_in_r²SCAN_eV": 1.97, "final-state_part_in_r²SCAN_eV": -2.23}], "in_r²SCAN": {"bader_charge_without_and_with_the_hole_e": [-1.15, -1.16], "species'_gain_of_bader_electrons_with_the_hole": 0.7, "correction_for_the_hole's_images_already_included_eV": -0.01}}, {"line": "N 1s", "atom": "N6", "which_is": "N in W(NtBu)2(NMe2)2, bonded to 2 C and W", "atoms_like_it_with_itself": 1, "bond_lengths_ang": {"C": [1.45, 1.45], "W": [1.98]}, "height_over_the_clean_face's_outermost_heavy_atom_ang": 3.5, "binding_energy_eV": {"r²SCAN": 398.07, "RPBE": 398.1, "PBEsol": 398.24}, "shifts": [{"from": "free W(NtBu)2(NMe2)2's N bonded to 2 C and W", "eV": {"r²SCAN": -0.2, "RPBE": -0.29, "PBEsol": -0.08}, "initial-state_part_in_r²SCAN_eV": 1.75, "final-state_part_in_r²SCAN_eV": -1.95}], "in_r²SCAN": {"bader_charge_without_and_with_the_hole_e": [-1.23, -1.18], "species'_gain_of_bader_electrons_with_the_hole": 0.77, "correction_for_the_hole's_images_already_included_eV": -0.03}}, {"line": "C 1s", "atom": "C7", "which_is": "C in W(NtBu)2(NMe2)2, bonded to 3 H and N", "atoms_like_it_with_itself": 4, "bond_lengths_ang": {"H": [1.1, 1.1, 1.1], "N": [1.45]}, "height_over_the_clean_face's_outermost_heavy_atom_ang": 3.3, "binding_energy_eV": {"r²SCAN": 285.27, "RPBE": 285.25, "PBEsol": 285.19}, "shifts": [{"from": "free W(NtBu)2(NMe2)2's C bonded to 3 H and N", "eV": {"r²SCAN": -0.54, "RPBE": -0.66, "PBEsol": -0.47}, "initial-state_part_in_r²SCAN_eV": 1.58, "final-state_part_in_r²SCAN_eV": -2.12}], "in_r²SCAN": {"bader_charge_without_and_with_the_hole_e": [0.32, -0.77], "species'_gain_of_bader_electrons_with_the_hole": 0.61, "range_of_the_like_atoms'_initial-state_shifts_from_this_one_eV": [-0.17, 0.32], "correction_for_the_hole's_images_already_included_eV": -0.02}}, {"line": "C 1s", "atom": "C8", "which_is": "C in W(NtBu)2(NMe2)2, bonded to N and 3 C", "atoms_like_it_with_itself": 2, "bond_lengths_ang": {"N": [1.5], "C": [1.52, 1.53, 1.53]}, "height_over_the_clean_face's_outermost_heavy_atom_ang": 3.0, "binding_energy_eV": {"r²SCAN": 285.67, "RPBE": 285.67, "PBEsol": 285.75}, "shifts": [{"from": "free W(NtBu)2(NMe2)2's C bonded to N and 3 C", "eV": {"r²SCAN": -0.27, "RPBE": -0.38, "PBEsol": -0.19}, "initial-state_part_in_r²SCAN_eV": 1.65, "final-state_part_in_r²SCAN_eV": -1.92}], "in_r²SCAN": {"bader_charge_without_and_with_the_hole_e": [0.38, -0.69], "species'_gain_of_bader_electrons_with_the_hole": 0.66, "range_of_the_like_atoms'_initial-state_shifts_from_this_one_eV": [0.0, 0.34], "correction_for_the_hole's_images_already_included_eV": -0.02}}, {"line": "Ru 3d5/2", "atom": "Ru9", "which_is": "surface Ru bonded to H and 9 Ru, and to C of the species", "atoms_like_it_with_itself": 1, "bond_lengths_ang": {"H": [1.93], "Ru": "2.56 to 2.74", "species C": [2.59]}, "height_over_the_clean_face's_outermost_heavy_atom_ang": 0.0, "binding_energy_eV": {"r²SCAN": 279.71, "RPBE": 279.72, "PBEsol": 279.75}, "shifts": [{"from": "the substrate's own line", "eV": {"r²SCAN": -0.29, "RPBE": -0.28, "PBEsol": -0.24}, "initial-state_part_in_r²SCAN_eV": -0.25, "final-state_part_in_r²SCAN_eV": -0.04}], "in_r²SCAN": {"bader_charge_without_and_with_the_hole_e": [0.03, -0.24], "correction_for_the_hole's_images_already_included_eV": 0.0}}, {"line": "Ru 3d5/2", "atom": "Ru10", "which_is": "surface Ru bonded to H and 9 Ru", "atoms_like_it_with_itself": 1, "bond_lengths_ang": {"H": [2.04], "Ru": "2.56 to 2.75"}, "height_over_the_clean_face's_outermost_heavy_atom_ang": 0.0, "binding_energy_eV": {"r²SCAN": 279.64, "RPBE": 279.64, "PBEsol": 279.67}, "shifts": [{"from": "the substrate's own line", "eV": {"r²SCAN": -0.36, "RPBE": -0.35, "PBEsol": -0.32}, "initial-state_part_in_r²SCAN_eV": -0.29, "final-state_part_in_r²SCAN_eV": -0.07}], "in_r²SCAN": {"bader_charge_without_and_with_the_hole_e": [-0.02, -0.29], "correction_for_the_hole's_images_already_included_eV": 0.0}}, {"line": "Ru 3d5/2", "atom": "Ru11", "which_is": "surface Ru bonded to 9 Ru, and to N of the species", "atoms_like_it_with_itself": 4, "bond_lengths_ang": {"Ru": "2.58 to 2.79", "species N": [2.15]}, "height_over_the_clean_face's_outermost_heavy_atom_ang": 0.1, "binding_energy_eV": {"r²SCAN": 279.76, "RPBE": 279.78, "PBEsol": 279.81}, "shifts": [{"from": "the substrate's own line", "eV": {"r²SCAN": -0.23, "RPBE": -0.21, "PBEsol": -0.19}, "initial-state_part_in_r²SCAN_eV": -0.16, "final-state_part_in_r²SCAN_eV": -0.07}], "in_r²SCAN": {"bader_charge_without_and_with_the_hole_e": [0.16, -0.14], "range_of_the_like_atoms'_initial-state_shifts_from_this_one_eV": [-0.03, 0.07], "correction_for_the_hole's_images_already_included_eV": 0.0}}, {"line": "Ru 3d5/2", "atom": "Ru12", "which_is": "surface Ru bonded to 9 Ru, and to W of the species", "atoms_like_it_with_itself": 1, "bond_lengths_ang": {"Ru": "2.55 to 2.79", "species W": [2.35]}, "height_over_the_clean_face's_outermost_heavy_atom_ang": -0.1, "binding_energy_eV": {"r²SCAN": 279.76, "RPBE": 279.77, "PBEsol": 279.75}, "shifts": [{"from": "the substrate's own line", "eV": {"r²SCAN": -0.23, "RPBE": -0.23, "PBEsol": -0.24}, "initial-state_part_in_r²SCAN_eV": -0.34, "final-state_part_in_r²SCAN_eV": 0.11}], "in_r²SCAN": {"bader_charge_without_and_with_the_hole_e": [-0.2, -0.49], "correction_for_the_hole's_images_already_included_eV": 0.0}}], "agreement_of_the_functionals": {"shifts_whose_sign_they_agree_on": 8, "shifts_whose_sign_they_disagree_on": 0, "other_shifts_within_0.1_eV_of_zero_in_one_or_more": 4, "their_mean_span": "0.16 eV, or 51% of the shifts' mean size"}, "clean_face's_top_atoms'_binding_energies_in_r²SCAN_eV": ["Ru bonded to 9 Ru, 0.0 Å deep: 279.65", "Ru bonded to 12 Ru, 2.0 Å deep: 280.16"], "structure": {"about": "In Å, with z along the outward normal. The atoms with lines are numbered, and the rest of the species and the slab's nearest atoms follow.", "cell_ang": [[13.485, 0.0, 0.0], [-6.743, 11.678, 0.0], [0.0, 0.0, 22.0]], "atoms": ["W1 0.00 0.00 0.00", "N2 0.57 -1.98 -0.25", "C3 0.47 -4.39 0.42", "N4 -1.90 -0.07 0.01", "N5 -0.33 2.34 0.07", "N6 1.38 0.34 1.38", "C7 2.82 0.35 1.18", "C8 0.85 -2.98 0.84", "Ru9 0.72 -4.52 -2.15", "Ru10 -4.71 0.21 -2.15", "Ru11 -0.59 -2.20 -2.05", "Ru12 0.75 0.24 -2.21", "C 2.34 -2.98 1.20", "C 0.06 -2.68 2.12", "H -0.57 -4.47 0.08", "H 0.60 -5.11 1.24", "H 1.23 -4.81 -0.32", "H 2.63 -2.03 1.65", "H 2.54 -3.78 1.92", "H 2.96 -3.14 0.31", "H -1.01 -2.76 1.96", "H 0.31 -1.69 2.49", "H 0.33 -3.40 2.89", "C -2.48 -0.19 2.39", "C -2.95 -0.45 0.96", "C -3.27 -1.94 0.77", "C -4.25 0.34 0.76", "H -1.55 -0.71 2.61", "H -2.33 0.88 2.55", "H -3.23 -0.54 3.10", "H -3.93 -2.08 -0.12", "H -2.38 -2.55 0.64", "H -3.87 -2.34 1.59", "H -4.10 1.41 0.68", "H -4.94 0.14 1.59", "H -4.82 -0.03 -0.13", "C 1.05 0.76 2.73", "H 1.60 1.67 3.01", "H -0.01 0.96 2.84", "H 1.34 -0.01 3.46", "H 3.21 1.37 1.08", "H 3.10 -0.21 0.27", "H 3.34 -0.12 2.03", "C -1.45 2.90 0.81", "C 0.85 3.10 0.46", "H -2.38 2.41 0.53", "H -1.57 3.98 0.61", "H -1.30 2.79 1.90", "H 1.77 2.70 0.00", "H 1.01 3.06 1.55", "H 0.76 4.17 0.19", "Ru -2.04 0.17 -2.04", "Ru -3.35 -2.18 -2.13", "Ru -0.62 2.54 -2.05", "Ru 2.09 2.54 -2.18", "Ru 1.99 -2.09 -2.04", "Ru 0.70 4.88 -2.16", "Ru 3.43 0.19 -2.15", "Ru 2.09 0.99 -4.26", "Ru -0.66 0.98 -4.21", "Ru 0.72 -6.05 -4.21", "Ru -6.04 0.97 -4.20", "Ru 2.07 -3.68 -4.18", "Ru 0.71 -1.38 -4.22", "Ru -4.69 -1.37 -4.19", "Ru -0.64 -3.70 -4.20", "Ru -3.33 0.97 -4.20", "Ru -2.02 -4.48 -2.17", "Ru -1.98 -1.36 -4.17", "Ru -6.04 2.54 -2.16", "Ru -7.40 0.19 -2.15", "Ru 2.08 -6.85 -2.16", "Ru -0.65 -6.85 -2.16", "Ru -3.34 2.54 -2.16", "Ru 3.45 -4.49 -2.15"]}, "run_times": ["the ground state of a slab in VASP, in PBEsol and then RPBE and then r²SCAN (147 atoms): 7,542 s on 16 vCPUs (Intel Xeon).", "a core hole of a slab in VASP, in PBEsol and then RPBE and then r²SCAN, 12 runs (147 atoms): 3,455 to 18,257 s each on 16 vCPUs (AMD EPYC, Intel Xeon)."]}